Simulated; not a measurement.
{"formula": "KAl3(SO4)2(OH)6", "space_group": "R-3m", "property": "sound speeds, the Debye temperature, and rough estimates of the thermal conductivity", "method": {"name": "Christoffel's equation for sound, starting from the crystal as relaxed in BEEF-vdW", "program": "VASP 6.6.1", "run_in": "BEEF-vdW", "by_quantity": ["Debye temperature, longitudinal speed of sound, transverse speed of sound: BEEF-vdW, from the elastic constants"], "in_general": "The elastic constants, from strained cells in the ground state's own method, give the speeds and the Debye temperature. Cahill's model gives the conductivity of a glass, and Slack's formula a rough one for the crystal, with no scattering calculated and the anharmonicity guessed from Poisson's ratio. In our test on 51 measured crystals, with r²SCAN's elastic constants, Slack's was typically off by a factor of 2.6, either way. The ground state's own program gives the stresses. Our own scripts fit the elastic constants to them, and apply the published formulas."}, "values": {"longitudinal_sound_speed_of_a_polycrystal_in_km/s": 6.33, "shear_sound_speed_of_a_polycrystal_in_km/s": 3.99, "Debye_mean_of_the_sound_speeds_in_km/s": 4.25, "highest_sound_speed_in_any_direction_in_km/s": 7.86, "lowest_sound_speed_in_any_direction_in_km/s": 3.45, "acoustic_impedance_of_a_polycrystal_in_MRayl": 16.7, "Debye_temperature_from_the_elastic_constants_in_K": 587, "least_lattice_thermal_conductivity_at_300_K_by_Cahill's_model_in_W/(m_K)": 1.38, "lattice_thermal_conductivity_at_300_K_by_Slack's_formula_in_W/(m_K)": 6.4}, "structure": {"cell": {"a": 7.089, "c": 17.988}, "sites": [["K", "3a", 0, 0, 0], ["Al", "9d", 0.5, 0, 0.5], ["H", "18h", 0.1397, 0.8603, 0.5536], ["S", "6c", 0, 0, 0.2994], ["O", "6c", 0, 0, 0.3805], ["O", "18h", 0.1146, 0.8854, 0.7295], ["O", "18h", 0.126, 0.874, 0.1406]], "relaxed_in": "BEEF-vdW", "starting_structure": "a measured one from the Crystallography Open Database"}, "notes_on_the_results": {"notes": ["Sound, from the elastic constants by VASP's BEEF-vdW: in a polycrystal 6.33 km/s lengthwise and 3.99 in shear, from a bulk modulus of 49.5 GPa, a shear modulus of 42.0 GPa and a density of 2.64 g/cm³. Its acoustic impedance is 16.7 MRayl.", "The three waves' speeds in km/s are 7.86, 4.80 and 3.56 along a; 4.33, 3.56 and 3.56 along c. Over all directions they range from 3.45 to 7.86.", "Debye temperature: 587 K, from a mean speed of 4.25 km/s, which is over the single crystal's directions and weights the slowest waves most.", "Cahill's model gives 1.38 W/(m K) at 300 K for the conductivity that its lattice would have as a glass, which is roughly the least that it could have.", "Slack's formula gives 6.4 W/(m K) at 300 K, for 26 atoms in the primitive cell and a Grüneisen parameter of 1.18, which is only guessed from Poisson's ratio, 0.17. No scattering of phonons was calculated."]}, "run_times": {"this_calculation": ["The learned potential PET-OMat, finite-difference Hessian to precondition DFT's relaxation, 5 runs (26 atoms): 10 to 14 s each on 4 vCPUs (AMD EPYC), summing to 62 s.", "VASP, BEEF-vdW relaxation in a fixed cell for the elastic constants, 5 runs (26 atoms, 4×4×4 k-mesh): from 74 s (1 step) to 11 min (7 steps) on 32 vCPUs, summing to 29 min.", "Together these used 16 vCPU-hours."]}}